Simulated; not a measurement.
{"formula": "Ba6NiAg2", "space_group": "P2_1/c", "property": "magnetic ground state among collinear orders", "method": {"name": "r²SCAN", "program": "dft", "known_error": "On metals of V to Ni other than oxides and halides in our tests, it told rightly whether a magnet has a net moment or is an antiferromagnet in 82 of 96, made strong magnets' net moments 14% too large on average, and gave moments to 13 of 22 that have no magnetic order. Its competing phases and elements may have used any of our builds. Put on one zero, their energies agreed within 0.13 meV per atom in nine of ten, but about one magnetic run in fifty ended in another state."}, "notes": ["The polarisation is averaged over about 0.1 eV.", "r²SCAN can give a metal moments that are too large, or that the real one lacks, and can choose the wrong order."], "caution": "Some of these results are doubtful; see the notes after them.", "values": {"magnetic_order": "ferromagnetic", "kind_of_order_is_decided_in_this_method": false, "net_moment_μB_per_formula_unit": 0.64, "magnetisation_T": 0.019, "spin_polarisation_at_fermi_level_percent": 9, "list_of_orders": [{"order": "parallel spins", "energy_meV_per_magnetic_atom": 0}, {"order": "no moments", "energy_meV_per_magnetic_atom": 29}]}, "structure": {"cell": {"a": 7.872, "b": 8.796, "c": 13.85, "beta": 123.74}, "sites": [["Ba", "4e", 0.1103, 0.0347, 0.2456], ["Ba", "4e", 0.2295, 0.6899, 0.0651], ["Ba", "4e", 0.3823, 0.1677, 0.0628], ["Ni", "2a", 0, 0, 0], ["Ag", "4e", 0.3, 0.1134, 0.7497]], "relaxed_in": "r²SCAN", "starting_structure": "a calculated one from the Alexandria database"}, "ground_state": {"method": "r²SCAN", "program": "dft", "energy_above_hull_meV_per_atom": 27}, "notes_on_the_results": {"notes": ["By their coarse meshes of k-points, the list's energies can be several meV off.", "The magnetic order is undecided, since a rougher run with opposed spins, which are slight within the atomic spheres, ended near or below parallel spins and wasn't followed up. The values are for the lowest of the other states. The moment lies between the atoms.", "No state is clearly lower than this one, of those found from six collinear starts. The list's distances and energies, per Ni, are from rougher runs with fewer k-points, on the structure relaxed from parallel spins. With the two compared states relaxed and with the full k-points, the best other state lies 16.5 meV per Ni higher. Most of the moment lies outside the spheres of the atoms that count as magnetic, so these energies aren't couplings between those atoms' spins. One rougher run, whose opposed spins are slight within the atomic spheres, ended 3.0 meV per Ni above parallel spins, and isn't counted among the other states. So parallel spins may lead by less or not at all."]}}